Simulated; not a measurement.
{"formula": "LiCoO2", "space_group": "R-3m", "property": "the band gap in LAK, TASK, mTASK or HLE17, semilocal stand-ins for a hybrid", "method": {"name": "a meta-GGA made for gaps, starting from the crystal as relaxed in r²SCAN+U (U = 2.3 eV on Co)", "program": "VASP 6.6.1", "settings": {"functional": "HLE17"}, "run_in": "HLE17", "in_general": "Each meta-GGA is self-consistent on the ground state's structure and magnetic order, without spin–orbit coupling. In our tests against measured gaps, mean errors for s–p semiconductors and wide-gap insulators were: TASK +0.1 and −0.5 eV, mTASK +0.4 and +0.5, LAK −0.2 and −2.4, HLE17 −0.3 and −1.7, and r²SCAN −0.6 and −2.5. All were low for oxides with empty d shells, and TASK averaged −0.7 in oxides and fluorides. VASP gives the levels, and our own scripts find the band edges. Any check in GPAW calls Libxc through a wrapper of our own for LAK and HLE17, and makes some of its PAW files afresh.", "caveats": ["HLE17's authors scaled its exchange and correlation empirically, partly to match semiconductors' measured band gaps, and this crystal may have been among those used."]}, "structure": {"cell": {"a": 2.807, "c": 14.002}, "sites": [["Li", "3a", 0, 0, 0], ["Co", "3b", 0, 0, 0.5], ["O", "6c", 0, 0, 0.2398]], "relaxed_in": "r²SCAN+U (U = 2.3 eV on Co)", "starting_structure": "a measured one from the Crystallography Open Database"}, "values": {"band_gap_in_HLE17_in_eV": 1.91, "excess_of_the_least_direct_gap_over_the_band_gap_in_HLE17_in_eV": 0.05}, "notes_on_the_results": {"notes": ["Band gap in HLE17, by VASP, on the structure that r²SCAN+U gave: 1.91 eV, indirect, from a point near k = (0.18, 0.01, 1.33) to a point near k = (0.27, 0, 1.14). At their nearest, the two edges' k-points lie 0.23 Å⁻¹ apart. The least direct gap is 1.97 eV, at a point near k = (0.24, 0, 1.15). Here k is in the reciprocal axes of the conventional cell.", "Band gap in r²SCAN+U itself, by our DFT code in the ground state: 2.86 eV, indirect, from a point near k = (0.16, 0.01, 1.37) to a point near k = (0.27, 0, 1.14)."]}, "run_times": {"this_calculation": ["VASP, HLE17 ground state and band-edge search (4 atoms, 256 k-points): 95 s on 16 vCPUs (AMD EPYC)."]}}